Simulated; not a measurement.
{"formula": "La3BiS6", "space_group": "Cmc2_1", "property": "refractive index and optical absorption", "method": {"name": "r²SCAN+rVV10 by independent particles, moved to HSE06's gap, without excitons, local fields, phonons or spin–orbit coupling", "program": "dft", "known_error": "In our tests on 54 crystals with direct gaps over 1.2 eV, it missed the refractive index measured below the gap by 3% on average, while Abbe numbers were about a quarter too high, and absorption near the edge was often only half the measured."}, "notes": ["If p, d or f levels of Bi form a band edge, spin–orbit coupling mixes them, which can brighten a weak or forbidden transition, though not one that parity forbids, and can shrink the spread between polarisations. r²SCAN+rVV10 misplaces the f levels of La, so the transitions from or to them are unreliable.", "The onsets share the error of HSE06's gap. In our tests on 56 compounds of Tl, Pb or Bi, HSE06 without spin–orbit coupling missed the measured gap by 0.5 eV on average, and was usually too wide.", "Coordinates of k are in the reciprocal axes of the conventional cell.", "The remaining notes are on the crystal's structure and ground state.", "Without spin–orbit coupling, the gap in r²SCAN+rVV10 of a compound of Pb, Bi or Po can be far wider than the real one, as it is in PbTe and Bi₂Te₃.", "With spin–orbit coupling a gap in r²SCAN+rVV10 is usually too narrow, so it needn't be nearer the real one than the gap without."], "caution": "Some of these results are doubtful; see the notes after them.", "values": {"refractive_index_at_long_wavelengths": 2.61, "electronic_permittivity": 6.81, "refractive_index_at_589_nm": 2.86, "refractive_index_at_589_nm_by_polarisation": {"along a": 2.7, "along b": 2.9, "along c": 2.98}, "birefringence_at_long_wavelengths": 0.192, "birefringence_at_589_nm": 0.28, "abbe_number": null, "onset_of_direct_absorption_at_1_per_μm_eV": 2.59, "onset_above_band_gap_eV": 0.33, "onset_of_direct_absorption_at_10_per_μm_eV": 2.74, "direct_absorption_at_589_nm_per_μm": 0, "efficiency_of_an_ideal_solar_cell_0.5_μm_thick_by_direct_absorption_percent": 9.7}, "structure": {"cell": {"a": 11.086, "b": 13.918, "c": 7.073}, "sites": [["La", "4a", 0, 0.0988, 0], ["La", "8b", 0.1869, 0.3978, 0.0855], ["Bi", "4a", 0, 0.3251, 0.6048], ["S", "4a", 0, 0.2694, 0.2336], ["S", "4a", 0, 0.4898, 0.8444], ["S", "8b", 0.1662, 0.2376, 0.798], ["S", "8b", 0.164, 0.0259, 0.2904]], "relaxed_in": "r²SCAN+rVV10", "starting_structure": "a guess, made by putting other elements into a known structure and scaling its cell"}, "ground_state": {"method": "r²SCAN+rVV10", "program": "dft", "energy_above_hull_meV_per_atom": 52, "magnetic_order": "none"}, "notes_on_the_results": {"notes": ["Every transition is moved up by 0.51 eV, which makes the least direct gap 2.41 eV, as in HSE06. The band gap in HSE06 is 2.26 eV, and without phonons nothing is absorbed between the two.", "The transition across r²SCAN+rVV10's least direct gap, at a point near k = (0, 0, 0.26), is forbidden or nearly so: its Kane energy 2|p|²/m is under 0.01 eV. The first transition at that point whose mean Kane energy is 1 eV or more lies 1.53 eV higher.", "Some polarisation reaches 1 per μm at 2.56 eV, and at 2.67 eV all of them do, a spread of 0.11 eV. By axis, it is first reached at 2.56 eV along a, 2.59 eV along b and 2.67 eV along c.", "Up to 9 eV, the mean ε₂, smoothed by 0.1 eV, has peaks of 9.8 at 4.7 eV and 8.4 at 7.1 eV.", "The mean index rises by 0.3569 from 656 to 486 nm, for an Abbe number of 5.2, which doesn't count, since the crystal absorbs at or near those wavelengths.", "Sunlight (AM1.5G) offers 9.6 mA/cm² above the band gap of 2.26 eV, of which a film 500 nm thick on a mirror, with no reflection at its front, absorbs 5.4 by direct transitions. With only the radiative loss of a perfect absorber with that gap, a film's efficiency would be 9.7%.", "Spin–orbit coupling, which is left out, narrows the least direct gap by 0.26 eV, and may move the onsets by as much."]}, "run_times": {"this_property": ["HSE06 single point with band energies (20 atoms, 16 k-points, bands at 6 k-points): 33 s on 16 vCPUs (AMD EPYC).", "r²SCAN+rVV10 single point with independent-particle optics (20 atoms, 36 k-points, 254 bands, k·p interpolation between the k-points): 3.3 min on 4 vCPUs (Intel Xeon).", "r²SCAN+rVV10 single point with independent-particle optics (20 atoms, 36 k-points, 1 k-point for the optics, 109 empty bands): 98 s on 4 vCPUs (Intel Xeon).", "Together these used 29 vCPU-minutes."]}}